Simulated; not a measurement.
{"formula": "Y2OSe2", "space_group": "Ibam", "property": "refractive index and optical absorption", "method": {"name": "r²SCAN by independent particles, moved to HSE06's gap, without excitons, local fields, phonons or spin–orbit coupling", "program": "dft", "known_error": "In our tests on 54 crystals with direct gaps over 1.2 eV, it missed the refractive index measured below the gap by 3% on average, while Abbe numbers were about a quarter too high, and absorption near the edge was often only half the measured."}, "notes": ["The onsets share the error of HSE06's gap. In our tests on 150 semiconductors to which it gave 1 to 4 eV, HSE06 missed the measured gap by 0.3 eV on average, and was up to about 1 eV too narrow in ionic ones.", "Coordinates of k are in the reciprocal axes of the conventional cell."], "caution": "Some of these results are doubtful; see the notes after them.", "values": {"refractive_index_at_long_wavelengths": 2.52, "electronic_permittivity": 6.34, "refractive_index_at_589_nm": 2.69, "refractive_index_at_589_nm_by_polarisation": {"along a": 2.57, "along b": 2.84, "along c": 2.66}, "birefringence_at_long_wavelengths": 0.191, "birefringence_at_589_nm": 0.269, "abbe_number": null, "onset_of_direct_absorption_at_1_per_μm_eV": 2.69, "onset_above_band_gap_eV": 1.42, "onset_of_direct_absorption_at_10_per_μm_eV": 3.61, "direct_absorption_at_589_nm_per_μm": 0.056, "efficiency_of_an_ideal_solar_cell_0.5_μm_thick_by_direct_absorption_percent": 4.4}, "structure": {"cell": {"a": 6.775, "b": 11.009, "c": 5.717}, "sites": [["Y", "8j", 0.205, 0.0991, 0], ["O", "4a", 0, 0, 0.25], ["Se", "8j", 0.1436, 0.3549, 0]], "relaxed_in": "r²SCAN", "starting_structure": "a calculated one from the Alexandria database"}, "ground_state": {"method": "r²SCAN", "program": "dft", "energy_above_hull_meV_per_atom": 58, "magnetic_order": "none"}, "notes_on_the_results": {"notes": ["Every transition is moved up by 0.46 eV, which makes the least direct gap 2.00 eV, as in HSE06. The band gap in HSE06 is 1.27 eV, and without phonons nothing is absorbed between the two.", "The transition across r²SCAN's least direct gap, at the zone-boundary point k = (0, 1, 0), is weak: its Kane energy 2|p|²/m is 0.03 eV, as a mean over polarisations (0.08 along a, 0.00 along b and 0.00 along c). The first transition at that point whose mean Kane energy is 1 eV or more lies 1.09 eV higher.", "Direct absorption that is under 1 per μm, but can still matter in a thick piece, begins at the least direct gap of 2.00 eV.", "Some polarisation reaches 1 per μm at 2.63 eV, and at 3.27 eV all of them do, a spread of 0.63 eV. By axis, it is first reached at 3.27 eV along a, 2.63 eV along b and 2.82 eV along c.", "Up to 9 eV, the mean ε₂, smoothed by 0.1 eV, has a peak of 11 at 5.7 eV.", "Light of 589 nm lies above the direct gap, so the index there is the real part of a complex one, which we haven't tested and which can change fast with the wavelength. The mean index rises by 0.1807 from 656 to 486 nm, for an Abbe number of 9.4, which doesn't count, since the crystal absorbs at or near those wavelengths.", "Sunlight (AM1.5G) offers 36.7 mA/cm² above the band gap of 1.27 eV, of which a film 500 nm thick on a mirror, with no reflection at its front, absorbs 5.2 by direct transitions. With only the radiative loss of a perfect absorber with that gap, a film's efficiency would be 4.4%. With so indirect a gap a real film also absorbs with a phonon's help, as silicon does, and could be far more efficient.", "Spin–orbit coupling, which is left out, narrows the band gap by 0.05 eV, and may move the onsets by as much.", "The remaining notes are on the crystal's structure and ground state.", "Another structure of this formula, one built by analogy with a form of Gd₂OSe₂, in space group Pnma, lies 44 meV per atom below the crystal.", "At its size, the gap in r²SCAN is typically 20 to 40% too narrow, by our tests, and can be under half the real one."]}, "run_times": {"this_property": ["HSE06 single point with band energies (10 atoms, 75 k-points, bands at 1 k-point): 20 s on 16 vCPUs (AMD EPYC).", "r²SCAN single point with independent-particle optics (10 atoms, 144 k-points, 36-point k-mesh for the optics, 121 bands, k·p interpolation between the k-points): 58 s on 4 vCPUs (AMD EPYC).", "r²SCAN single point with independent-particle optics (10 atoms, 144 k-points, 1 k-point for the optics, 37 empty bands): 20 s on 4 vCPUs (AMD EPYC).", "Together these used 11 vCPU-minutes."]}}